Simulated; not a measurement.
{"formula": "LaRh2In", "space_group": "P4/mmm", "property": "electric field gradients and quadrupole couplings", "method": {"name": "r²SCAN", "program": "dft", "known_error": "In our tests on 74 crystals, 83 quadrupole couplings of various elements lay typically 10% from the measured ones, and within 25% four times in five, though small ones can be far off."}, "notes": ["The gradients are for atoms at rest. Vzz is the tensor's principal value of largest size. A coupling is the size of eQVzz/h, for the isotope's tabulated quadrupole moment Q (Stone, IAEA, INDC(NDS)-0833, 2021).", "Spin–orbit coupling is left out, which can move the gradients at and beside In. In our tests it moved some heavy elements' by next to nothing, and Bi's in Bi₂Se₃ by over half."], "caution": "Some of these results are doubtful; see the notes after them.", "values": {"sites": {"La": {"Vzz_1e21_V_per_m2": 12.8, "asymmetry": 0.0, "isotope": "139La", "quadrupole_coupling_size_MHz": 63.9, "highest_NQR_line_MHz": 13.7}, "Rh": {"Vzz_1e21_V_per_m2": -5.58, "asymmetry": 0.78}, "In": {"Vzz_1e21_V_per_m2": 3.52, "asymmetry": 0.0, "Vzz_axis": "along c", "isotope": "115In", "quadrupole_coupling_size_MHz": 65.7, "highest_NQR_line_MHz": 10.9}}}, "structure": {"cell": {"a": 4.617, "c": 3.642}, "sites": [["La", "1a", 0, 0, 0], ["Rh", "2e", 0, 0.5, 0.5], ["In", "1c", 0.5, 0.5, 0]], "relaxed_in": "r²SCAN", "starting_structure": "a calculated one from the Alexandria database"}, "ground_state": {"method": "r²SCAN", "program": "dft", "energy_above_hull_meV_per_atom": 88, "magnetic_order": "none"}, "notes_on_the_results": {"notes": ["By Löwdin's projections, In's p orbital along the axis of Vzz holds 0.69 electrons, and the two across it 0.72 each on average. These counts move charge from anions to cations, so they compare only between sites with like neighbours, and to about 0.03 electron. In our tests an imbalance of under 0.2 electron followed the gradient poorly.", "At La and Rh, a coarser mesh of k-points may change the gradient by up to a quarter, or by 0.04 × 10²¹ V/m² where it is small."]}, "run_times": {"this_property": ["r²SCAN single point with electric field gradients (4 atoms, 12,716 k-points): 17 s on 16 vCPUs (AMD EPYC).", "r²SCAN single point with electric field gradients (4 atoms, 4,950 k-points): 16 s on 4 vCPUs (AMD EPYC).", "r²SCAN single point (4 atoms, 2,600 k-points): 12 s on 4 vCPUs (AMD EPYC).", "Together these used 6.4 vCPU-minutes."]}}